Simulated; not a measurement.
{"formula": "K2Zn5As4", "space_group": "Cmcm", "property": "band gap", "method": {"name": "HSE06, without phonons or spin–orbit coupling, but for the values that name the coupling", "program": "dft", "known_error": "In our tests on 150 semiconductors to which it gave 1 to 4 eV, HSE06 missed the measured gap by 0.3 eV on average, and was up to about 1 eV too narrow in ionic ones."}, "notes": ["HSE06's band edges were sought on its k-mesh, at points where the ground state's bands lie at or near their edges, and where its own levels pointed to a narrower gap. So a place that symmetry doesn't fix is usually taken from those bands, and is only rough.", "In our tests on 16 gaps under 4 eV, HSE06 with the coupling was 0.2 eV narrower than measured on average, and it can be 1 eV narrower in an ionic crystal.", "Coordinates of k are in the reciprocal axes of the conventional cell."], "structure": {"cell": {"a": 11.55, "b": 7.048, "c": 11.606}, "sites": [["K", "8e", 0.2146, 0, 0], ["Zn", "4c", 0, 0.0088, 0.25], ["Zn", "8f", 0, 0.3455, 0.6081], ["Zn", "8g", 0.1436, 0.3889, 0.25], ["As", "8f", 0, 0.2774, 0.0988], ["As", "8g", 0.158, 0.7592, 0.25]], "relaxed_in": "r²SCAN", "starting_structure": "a measured one from the Crystallography Open Database"}, "values": {"band_gap_eV": 1.07, "gap_type": "indirect", "valence_top_at": "near k = (0, 0, 0.25)", "conduction_bottom_at": "near k = (1, 0.28, 0)", "least_direct_gap_eV": 1.4, "least_direct_gap_at": "Γ", "band_gap_with_spin_orbit_eV": 1.02}, "ground_state": {"method": "r²SCAN", "program": "dft", "energy_above_hull_meV_per_atom": 2, "band_gap_eV": 0.64, "magnetic_order": "none"}, "notes_on_the_results": {"notes": ["The gap with spin–orbit coupling is HSE06's, less the 0.05 eV that the coupling takes from the gap in r²SCAN on this structure."]}, "run_times": {"this_property": ["HSE06 single point with band energies (22 atoms, 32 k-points, bands at 5 k-points): 38 s on 32 vCPUs (AMD EPYC).", "r²SCAN+SOC single point with band energies (22 atoms, 32 k-points, with a search for the band edges over many further k-points): 31 s on 16 vCPUs (AMD EPYC).", "Together these used 29 vCPU-minutes.", "Of these, the runs added for a study of the band edges with spin–orbit coupling (methods run: r²SCAN+SOC) used 8.3 vCPU-minutes.", "A calculation may also rest on runs that weren't added for it."]}}